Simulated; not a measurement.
{"formula": "BaZrN2", "space_group": "P4/nmm", "property": "point defect", "of": {"defect": "K on Ba's site"}, "method": {"name": "HSE06 supercell at one k-point, with the atoms held where r²SCAN left them after a search in PBEsol, and corrected for its size", "program": "VASP 6.6.1, with our DFT code for the band gap and the permittivities, and pydefect 0.10.1 for the correction", "known_error": "Only two deep acceptors' levels were checked, which were 0.06 and 0.13 eV deeper than measured."}, "notes": ["Charges from +1 to −1 were calculated, in a supercell of 64 atoms whose images lie 11.8 Å apart. There, at one mean-value k-point, away from Γ, VASP relaxed eight defect structures with PBEsol, and then, with r²SCAN, the best at each charge that the defect held. A relaxation stops, often at its first step in the second functional, once it is predicted to gain under 4 meV more in the first or 8 meV in the second, and that gain is counted. One that runs out of steps may have up to 50 meV left. The size correction (after Kumagai and Oba) uses a static permittivity of 22 to 34 by axis.", "Only the nearest neighbours are listed, so longer bonds may be left out.", "A shallow level's depth isn't the hybrid's own, since the model takes its mass and permittivity from the study in r²SCAN.", "The remaining notes are on the crystal's structure and ground state.", "The gap in r²SCAN is typically 20 to 30% too narrow, by our tests."], "caution": "The crystal's structure or ground state is in some doubt; see the notes after the results.", "values": {"host_band_gap_eV": 2.07, "stable_charges": [0, -1], "transition_levels": [{"charges": "0/-1", "above_valence_band_eV": 0.01, "below_conduction_band_eV": 2.06, "kind": "shallow acceptor"}]}, "structure": {"origin_choice": 2, "cell": {"a": 4.17, "c": 8.404}, "sites": [["Ba", "2c", 0.25, 0.25, 0.3481], ["Zr", "2c", 0.25, 0.25, 0.9124], ["N", "2a", 0.75, 0.25, 0], ["N", "2c", 0.25, 0.25, 0.6755]], "relaxed_in": "r²SCAN", "starting_structure": "a calculated one from the Materials Project"}, "ground_state": {"method": "r²SCAN", "program": "our DFT code", "energy_above_hull_meV_per_atom": 0, "magnetic_order": "none"}, "notes_on_the_results": {"notes": ["VASP then ran HSE06 on two of the defect's structures and on the perfect cell, with the atoms held. Those are the states that were stable in r²SCAN or might become so, and the hybrid hasn't tested any other charge. The valence-band top is the perfect cell's highest level, moved by r²SCAN's step from its k-point to the true top, and the gap of 2.1 eV is HSE06's by our DFT code.", "As the Fermi level rises through the gap, the defect's charge goes from 0 to −1. (0/−1) is shallow: no deeper state of its hole was found, and a hydrogen-like model with a calculated band mass of 0.65 free-electron masses binds it by roughly 0.01 eV. No positive state was found to be stable in the gap.", "Counting from the valence-band top, the study from r²SCAN's energies, in the same gap, has (0/−1) shallow, about 0.01 eV from the valence-band top by a hydrogen-like model.", "At a charge of −1, it has 5 N at 2.90 to 3.05 Å, where Ba had 5 N at 2.75 to 2.96 Å.", "The remaining notes are on the crystal's structure and ground state.", "Learned potentials relaxed some other structures of this formula and put them higher, and DFT didn't calculate them, so one may still be lower."]}, "run_times": {"this_property": ["Our DFT code, r²SCAN single point (8 atoms, 64 k-points): 3 s on 4 vCPUs (Intel Xeon 6975P-C).", "Our DFT code, HSE06 single point with band energies (8 atoms, 128 k-points, bands at 1 k-point): 24 s on 16 vCPUs (AMD EPYC).", "Our DFT code, r²SCAN single point with band energies (8 atoms, 128 k-points, bands at 4 k-points): 4 s on 4 vCPUs (Intel Xeon 6975P-C).", "Our DFT code, r²SCAN DFPT Γ-point phonons, permittivity and Born charges with their ground state (8 atoms, 144 k-points, further k-points of its own for the field's response): 68 s on 4 vCPUs (Intel Xeon 6975P-C).", "pydefect, finite-size charge corrections, 10 runs: 2 to 3 s each on 4 vCPUs, summing to 21 s.", "Its runs, timed or not, include those on the perfect crystal, and the semilocal search for the defect's structures."]}}